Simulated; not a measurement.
{"formula": "Y4TiCo5", "space_group": "P4/mmm", "property": "orbital make-up of the electronic states", "method": {"name": "r²SCAN, with Löwdin's projections of the states", "program": "our DFT code", "known_error": "In our tests on 61 crystals, our DFT code and VASP agreed within 0.05 eV on a centre and 1 point on a share nine times in ten, but another choice of orbitals often changes a share by 10 to 60% of itself, and typically moves a centre by 0.1 eV, or by 0.3 for an early metal's d and 0.7 for a metal's p."}, "notes": ["Our DFT code projects the states on free atoms' orbitals, made orthogonal by Löwdin's method, and our own script averages over energy, so counts and shares are approximate.", "A shell's centre is the mean energy of the middle 80% of its filled states, over all its element's atoms, and its marks are the means around their 10% and 90% points. Its count includes its share of the bonds, so a formally empty shell has one too.", "Energies are from the Fermi level, and states are counted down to −12 eV, or −17 for Y 4d and Ti 3d. A shell may have gaps between its marks, so its centre is a mean and needn't be a level. Weight in a distant band can pull a mark far out, and the centre too.", "Densities of states are of both spins, and are converged to about 5%, except beside narrow peaks and in dips. Those at the Fermi level are averaged over about 0.1 eV, so beside a steep edge they take in its tail.", "The rest of the states lies in shells that aren't named, such as most elements' outer s, or in no orbital, as between the atoms. Most metals' empty p shells aren't projected on, so their neighbours' counts and shares take in part of that weight.", "The d shell of Y is wide enough to take in part of the neighbours' states, so its weight in the filled states and at the Fermi level can be too high.", "The remaining notes are on the crystal's structure and ground state.", "r²SCAN puts the magnetic metals Cr, Fe and Co too low in energy beside many of their compounds, so one that has been made can seem unstable, most of all where that element is among its competing phases.", "r²SCAN can give a metal moments that are too large, or that the real one lacks, and can choose the wrong order."], "structure": {"cell": {"a": 3.29, "c": 16.686}, "sites": [["Y", "2g", 0, 0, 0.1919], ["Y", "2g", 0, 0, 0.3971], ["Ti", "1a", 0, 0, 0], ["Co", "1d", 0.5, 0.5, 0.5], ["Co", "2h", 0.5, 0.5, 0.0798], ["Co", "2h", 0.5, 0.5, 0.2931]], "relaxed_in": "r²SCAN", "starting_structure": "a guess, made by putting other elements into a known structure and scaling its cell"}, "values": {"filled_shells": {"Y 4d": {"electrons_per_atom": 2.3, "centre_eV": -1.78, "lower_mark_eV": -3.4, "upper_mark_eV": -0.5}, "Ti 3d": {"electrons_per_atom": 2.9, "centre_eV": -1.8, "lower_mark_eV": -3.4, "upper_mark_eV": -0.4}, "Co 3d": {"electrons_per_atom": 7.8, "centre_eV": -1.74, "lower_mark_eV": -2.9, "upper_mark_eV": -0.7}}, "states_at_the_fermi_level_per_eV_per_atom": 0.47, "mean_states_per_eV_per_atom_in_ranges_from_the_fermi_level": {"−1.5 to 0 eV": 1.49, "−0.3 to 0 eV": 0.52, "0 to 0.3 eV": 0.42, "0 to 1.5 eV": 0.61}, "shares_at_the_fermi_level_percent": {"Y 4d": 33, "Co 3d": 23, "Ti 3d": 13, "the rest": 30}, "states_at_the_fermi_level_per_eV_per_atom_of_its_element": {"Y 4d": 0.4, "Ti 3d": 0.64, "Co 3d": 0.22}}, "ground_state": {"method": "r²SCAN", "program": "our DFT code", "energy_above_hull_meV_per_atom": 71, "magnetic_order": "ferrimagnetic"}, "notes_on_the_results": {"notes": ["Within 1.5 eV of the Fermi level the density of states, per eV and atom and averaged over about 0.1 eV, is highest (2.22) at the lower end of that range. Within 1.5 eV of the Fermi level it is lowest (0.39) at +0.25 eV."]}, "run_times": {"this_property": ["Our DFT code, r²SCAN single point with density of states (10 atoms, 363 k-points, 1,600-point k-mesh for the density of states, spin-polarised): 60 s on 16 vCPUs (AMD EPYC)."]}}